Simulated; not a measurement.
{"about": "The threshold displacement energy is the least kinetic energy that one atom of a crystal has to be given for a defect to be left behind. It decides which ions and electrons damage the crystal in plasma etching, ion implantation and electron microscopy, and it depends strongly on the direction of the kick.", "case": "Si, bonded to 4 N, in Si3N4 (β-Si₃N₄ structure), kicked in one direction (random direction 3, along [−0.23 −0.31 0.54 1], 41° from pointing at a bonded neighbour)", "series": ["Displacing Si, bonded to 4 N, in Si3N4 (β-Si₃N₄ structure), as the kick's direction (indexed in hexagonal axes) changes", "Displacing an atom A, bonded to 4 X, in crystals A3X4 of the β-Si₃N₄ structure, with the kick's direction fixed (random direction 3, along [−0.23 −0.31 0.54 1], 41° from pointing at a bonded neighbour), as the crystal changes"], "method": "Born–Oppenheimer molecular dynamics in r²SCAN, in VASP (plane waves to 400 eV, the PAW files Si_GW, N_GW_new, the Γ point alone, no spin, and Gaussian smearing of 0.1 eV), in a cell of 182 atoms at the lattice constants of r²SCAN. One atom of the relaxed crystal is given the kick, and our own velocity Verlet integrator moves the atoms on VASP's forces. Friction on the half of the atoms that lie farthest from the kick stands in for the rest of the crystal. A trajectory ends once every atom is back on a site of its own element, though not necessarily its first one, or once the damage has stopped changing. What is left is then relaxed, and counts as damage if an atom is still out of place and the cell lies over 0.5 eV above the perfect one. The kick is raised in strides of 20%, or more while no atom gets far, and the first stride that leaves damage is halved. Where an atom first went over 1.8 bonds and came back, at under two thirds of the threshold, the kicks 9.5% on either side are tried too.", "limits": "The nuclei are classical and start at rest, with no thermal or zero-point motion, which would blur the threshold. The electrons stay in their lowest state without spin, so excited states and doping play no part. The cell as a whole is neutral, though a vacancy and an interstitial in it can take opposite charges. Damage counts as lasting if it's still there at the end, however small the barrier to its healing, so much of it may not survive at room temperature. A stronger kick doesn't always leave more damage, and a narrow window of damage can be missed between the kicks that were tried, or below them.", "tests_of_the_method": "The cell's size, the friction and the rules for ending a trajectory were tested without DFT, on 180 thresholds in eight classical models of Si, diamond, SiC, GaN, CdTe, quartz and MgO, against longer runs in cells of about 4,000 atoms with no friction, and with the damage relaxed in both. Of the thresholds for any damage, 60% were the same and 86% within 20%, but 8% differed by over a factor of 1.5, and those for a vacancy and an interstitial did about as well. In the same models a search in steps of 9.5% found a lower window of damage in a tenth of the cases, a median 30% lower. The PAW files' errors at short range are from two free atoms' energy in r²SCAN, in VASP at 400 eV, less that with all electrons, in PySCF. Of 24 relaxed vacancy–interstitial pairs that were drawn at random (in Al2O3, AlN, GaAs, Ge, MgO, Si3N4, SiC, SiGe, SiO2), and run for 0.5 ps at about 250 K, 24 lasted. ", "lab_check": "In crystals of this sort these thresholds haven't been checked against measurements. In oxides, the same method's least thresholds for O came out 60% and 72% under two measured ones.", "crystal_in_r²SCAN": {"name": "Si3N4 (β-Si₃N₄ structure)", "axes_in_which_directions_are_indexed_Å": {"a": [7.602, 0.0, 0.0], "b": [-3.801, 6.584, 0.0], "c": [0.0, 0.0, 2.905]}, "volume_per_atom_Å³": 10.39, "masses_Da": {"Si": 28.08, "N": 14.01}, "shortest_distance_between_the_supercell's_images_Å": 13.2, "the_struck_atom's_bonds_Å": {"N": [1.73, 1.73, 1.74, 1.74]}, "the_struck_atom's_Bader_charge": 3.08, "mean_Bader_charges": {"Si": 3.08, "N": -2.31}}, "direction": {"name": "random direction 3, along [−0.23 −0.31 0.54 1], 41° from pointing at a bonded neighbour", "unit_vector": [-0.383, -0.82, 0.426], "atoms_near_its_line": [{"element": "N", "ahead_Å": 1.31, "aside_Å": 1.14}, {"element": "Si", "ahead_Å": 3.76, "aside_Å": 0.96}, {"element": "N", "ahead_Å": 3.82, "aside_Å": 0.81}]}, "threshold_displacement_energy_in_r²SCAN": {"for_any_lasting_damage": {"eV": 53.8, "between_eV": [51.4, 56.3]}, "for_a_vacancy_and_an_interstitial": {"eV": 53.8, "between_eV": [51.4, 56.3]}, "about": "Each is the middle of the two kicks that it lies between. The second needs an empty site: one that is left over when as many sites as possible are each given an atom of their own, within 0.8 of their shortest bond, or 0.65 for an atom of another element that has a nearer site. The second is usually sought up to three times the first, or 153 eV. The first also counts switched bonds and swapped atoms, if they cost over 0.5 eV. Either counts damage among any of the crystal's elements, and not only the struck one."}, "kicks_tried_in_r²SCAN": [{"kick_eV": 11.9, "outcome": "no damage: the crystal healed", "farthest_move_of_the_struck_atom_Å": 1.47, "most_kinetic_energy_of_another_atom_eV": 1.7, "fs": 81, "steps": 31, "drift_in_energy_as_percent_of_the_kick": 1.9}, {"kick_eV": 14.3, "outcome": "no damage: the crystal healed", "farthest_move_of_the_struck_atom_Å": 1.58, "most_kinetic_energy_of_another_atom_eV": 2.0, "fs": 82, "steps": 34, "drift_in_energy_as_percent_of_the_kick": 1.6}, {"kick_eV": 17.2, "outcome": "no damage: the crystal healed", "farthest_move_of_the_struck_atom_Å": 1.71, "most_kinetic_energy_of_another_atom_eV": 2.3, "fs": 77, "steps": 36, "drift_in_energy_as_percent_of_the_kick": 1.3}, {"kick_eV": 20.6, "outcome": "no damage: the crystal healed", "farthest_move_of_the_struck_atom_Å": 1.86, "most_kinetic_energy_of_another_atom_eV": 3.0, "fs": 81, "steps": 41, "drift_in_energy_as_percent_of_the_kick": 0.9}, {"kick_eV": 24.8, "outcome": "no damage: the crystal healed", "farthest_move_of_the_struck_atom_Å": 2.05, "most_kinetic_energy_of_another_atom_eV": 3.6, "fs": 95, "steps": 51, "drift_in_energy_as_percent_of_the_kick": 0.4}, {"kick_eV": 29.7, "outcome": "no damage: the crystal healed", "farthest_move_of_the_struck_atom_Å": 2.31, "most_kinetic_energy_of_another_atom_eV": 4.1, "fs": 119, "steps": 68, "drift_in_energy_as_percent_of_the_kick": 0.8}, {"kick_eV": 35.7, "outcome": "no damage: the crystal healed", "farthest_move_of_the_struck_atom_Å": 2.59, "most_kinetic_energy_of_another_atom_eV": 4.0, "fs": 130, "steps": 76, "drift_in_energy_as_percent_of_the_kick": 0.5}, {"kick_eV": 42.8, "outcome": "no damage: the crystal healed", "farthest_move_of_the_struck_atom_Å": 2.94, "most_kinetic_energy_of_another_atom_eV": 5.2, "fs": 168, "steps": 91, "drift_in_energy_as_percent_of_the_kick": 0.4}, {"kick_eV": 51.4, "outcome": "no damage: the crystal healed", "farthest_move_of_the_struck_atom_Å": 3.48, "most_kinetic_energy_of_another_atom_eV": 8.7, "fs": 270, "steps": 137, "drift_in_energy_as_percent_of_the_kick": 0.5}, {"kick_eV": 56.3, "outcome": "damage (empty sites: 1 Si; atoms between sites or sharing one: 2 Si)", "farthest_move_of_the_struck_atom_Å": 4.03, "most_kinetic_energy_of_another_atom_eV": 11.0, "stored_energy_eV": 14.99, "fs": 381, "steps": 184, "drift_in_energy_as_percent_of_the_kick": 0.1}, {"kick_eV": 61.6, "outcome": "damage (empty sites: 1 Si; atoms between sites or sharing one: 2 Si)", "farthest_move_of_the_struck_atom_Å": 4.45, "most_kinetic_energy_of_another_atom_eV": 13.6, "stored_energy_eV": 15.43, "fs": 527, "steps": 231, "drift_in_energy_as_percent_of_the_kick": 0.2}], "course_of_the_weakest_damaging_kick_in_r²SCAN": {"kick_eV": 56.3, "columns": ["fs", "the struck atom's distance from its site, Å", "its kinetic energy, eV", "the cell's potential energy, eV"], "rows": [[3.44, 0.66, 48.98, 6.92], [5.21, 0.97, 43.43, 10.38], [7.74, 1.4, 39.81, 10.84], [11.11, 1.92, 34.13, 16.24], [16.32, 2.6, 15.92, 30.87], [25.23, 3.08, 5.12, 27.27], [36.22, 3.33, 1.71, 36.83], [56.3, 3.66, 0.7, 40.08], [83.27, 3.96, 1.04, 38.35], [124.15, 3.72, 0.51, 35.28], [184.66, 3.74, 1.01, 30.35], [277.88, 3.94, 0.15, 27.25]], "highest_potential_energy": {"eV": 41.44, "as_percent_of_the_kick": 74, "fs": 60.9, "the_struck_atom's_distance_from_its_site_Å": 3.7}, "most_kinetic_energy_of_another_atom": {"element": "Si", "eV": 11.01, "fs": 22.6}, "closest_approaches_Å": {"N–N": 2.09, "N–Si": 1.31, "Si–Si": 1.57}, "error_of_the_PAW_files_for_two_free_atoms_that_close_as_percent_of_the_kick": {"N–Si": 0.0, "Si–Si": 0.0}}, "what_it_leaves_in_r²SCAN": {"kick_eV": 56.3, "the_struck_atom_ends": "on another site of its own element, 3.9 Å from its start", "empty_sites": [{"element": "Si", "from_the_struck_atom's_site_Å": 0.0}], "atoms_out_of_place": 2, "those_atoms": [{"atom": "another Si (number 141)", "moved_Å": 3.41, "nearest_site": "N", "from_that_site_Å": 1.79, "from_the_nearest_empty_site_or_its_periodic_image_Å": 6.4, "neighbours_Å": [["N", 1.78], ["N", 2.06], ["N", 2.15], ["Si", 2.61]]}, {"atom": "another Si (number 155)", "moved_Å": 1.02, "nearest_site": "Si", "from_that_site_Å": 1.02, "from_the_nearest_empty_site_or_its_periodic_image_Å": 5.08, "neighbours_Å": [["N", 1.66], ["N", 1.75], ["N", 1.76], ["N", 1.82], ["Si", 2.44], ["Si", 2.61]]}], "atoms_that_took_a_like_atom's_site": 1, "stored_energy_eV": 14.99, "stored_as_percent_of_the_kick": 27}, "energies_by_method": {"about": "Single points in VASP, without spin, on the r²SCAN structures from the kick of 56.3 eV, each less the perfect cell's energy in the same method. They show how far the methods agree on the energies behind the threshold, and aren't thresholds themselves.", "potential_energy_of_its_highest_frame": {"r²SCAN": {"eV": 41.44}, "PBEsol": {"eV": 38.95, "percent_over_r²SCAN": -6.0}, "RPBE": {"eV": 39.56, "percent_over_r²SCAN": -4.5}, "HSE06": {"eV": 41.87, "percent_over_r²SCAN": 1.0}, "with_other_settings": {"r²SCAN on four k-points": {"eV": 41.44, "percent_over_r²SCAN": 0.0}, "r²SCAN at 900 eV, with the PAW files Si_GW, N_h_GW": {"eV": 41.48, "percent_over_r²SCAN": 0.1}}, "the_methods_agree_on_its_sign": true}, "energy_stored_in_the_relaxed_damage": {"r²SCAN": {"eV": 14.99}, "PBEsol": {"eV": 13.84, "percent_over_r²SCAN": -7.7}, "RPBE": {"eV": 13.87, "percent_over_r²SCAN": -7.5}, "HSE06": {"eV": 15.9, "percent_over_r²SCAN": 6.0}, "with_other_settings": {"r²SCAN on four k-points": {"eV": 15.0, "percent_over_r²SCAN": 0.1}, "r²SCAN at 900 eV, with the PAW files Si_GW, N_h_GW": {"eV": 15.03, "percent_over_r²SCAN": 0.3}}, "the_methods_agree_on_its_sign": true}, "spin": "In r²SCAN, from parallel moments on the atoms around the damage, spin lowers its energy by 0.47 eV (3%), with a net moment of 2.0 μB."}, "projectiles_from_r²SCAN's_threshold_for_any_damage": {"about": "The least energy with which each could hand a free atom of this element 53.8 eV, in one head-on collision. These aren't a real ion's thresholds: it loses energy on its way in and pushes on several atoms at once, but in a compound can hand on more by way of another element's atom.", "ions_eV": {"H": 402.0, "He": 123.0, "B": 67.0, "F": 55.9, "Ar": 55.5, "As": 67.8, "Xe": 92.7}, "electron_keV": 471.0}, "structures": {"about": "Lengths are in Å, positions are Cartesian, and atoms are counted from 0.", "primitive_cell": {"symbols": ["Si", "Si", "Si", "Si", "Si", "Si", "N", "N", "N", "N", "N", "N", "N", "N"], "cell": [[7.6021, 0.0, 0.0], [-3.8011, 6.5836, 0.0], [0.0, 0.0, 2.9051]], "positions": [[-1.592, 5.0628, 2.1788], [5.3931, 1.5208, 0.7263], [3.5885, 3.9102, 0.7263], [0.2125, 2.6735, 2.1788], [1.3795, 5.431, 2.1788], [2.4215, 1.1527, 0.7263], [0.0, 4.3891, 2.1788], [3.8011, 2.1945, 0.7263], [2.3935, 0.2036, 2.1788], [1.4075, 6.38, 0.7263], [-2.428, 4.6126, 0.7263], [6.229, 1.9711, 2.1788], [2.7806, 4.409, 2.1788], [1.0204, 2.1746, 0.7263]]}, "struck_atom_of_the_primitive_cell": 0, "supercell_in_primitive_vectors": [[2, 1, 0], [1, -1, 1], [1, 0, -4]], "struck_atom_of_the_supercell": {"number": 0, "starts_at": [-1.592, 5.063, 2.179]}, "supercell_after_the_kick_of_56.3_eV": {"symbols": ["Si", "Si", "Si", "Si", "Si", "Si", "N", "N", "N", "N", "N", "N", "N", "N", "Si", "Si", "Si", "Si", "Si", "Si", "N", "N", "N", "N", "N", "N", "N", "N", "Si", "Si", "Si", "Si", "Si", "Si", "N", "N", "N", "N", "N", "N", "N", "N", "Si", "Si", "Si", "Si", "Si", "Si", "N", "N", "N", "N", "N", "N", "N", "N", "Si", "Si", "Si", "Si", "Si", "Si", "N", "N", "N", "N", "N", "N", "N", "N", "Si", "Si", "Si", "Si", "Si", "Si", "N", "N", "N", "N", "N", "N", "N", "N", "Si", "Si", "Si", "Si", "Si", "Si", "N", "N", "N", "N", "N", "N", "N", "N", "Si", "Si", "Si", "Si", "Si", "Si", "N", "N", "N", "N", "N", "N", "N", "N", "Si", "Si", "Si", "Si", "Si", "Si", "N", "N", "N", "N", "N", "N", "N", "N", "Si", "Si", "Si", "Si", "Si", "Si", "N", "N", "N", "N", "N", "N", "N", "N", "Si", "Si", "Si", "Si", "Si", "Si", "N", "N", "N", "N", "N", "N", "N", "N", "Si", "Si", "Si", "Si", "Si", "Si", "N", "N", "N", "N", "N", "N", "N", "N", "Si", "Si", "Si", "Si", "Si", "Si", "N", "N", "N", "N", "N", "N", "N", "N"], "cell": [[11.4032, 6.5836, 0.0], [11.4032, -6.5836, 2.9051], [7.6021, 0.0, -11.6204]], "positions": [[-2.24, 1.53, 3.65], [5.39, 1.52, 0.71], [3.6, 3.92, 0.73], [0.18, 2.68, 2.17], [1.36, 5.43, 2.17], [2.42, 1.16, 0.72], [0.12, 4.33, 2.2], [3.8, 2.2, 0.7], [2.41, 0.2, 2.17], [1.45, 6.39, 0.72], [-2.44, 4.51, 0.63], [6.23, 1.98, 2.16], [2.84, 4.45, 2.18], [1.0, 2.13, 0.72], [6.06, 5.05, -6.67], [13.0, 1.51, -8.0], [11.21, 3.91, -8.0], [7.94, 2.75, -6.57], [9.03, 5.46, -6.54], [10.04, 1.14, -8.0], [7.65, 4.42, -6.51], [11.41, 2.19, -7.99], [10.0, 0.2, -6.53], [9.06, 6.39, -7.98], [5.2, 4.33, -7.82], [13.83, 1.95, -6.55], [10.4, 4.4, -6.54], [8.63, 2.13, -7.99], [6.04, 5.07, -3.58], [13.01, 1.51, -5.1], [11.2, 3.91, -5.08], [7.94, 2.75, -3.62], [9.02, 5.47, -3.63], [10.07, 1.14, -5.09], [7.63, 4.42, -3.62], [11.42, 2.2, -5.08], [9.99, 0.2, -3.64], [9.04, 6.39, -5.08], [5.25, 4.36, -5.03], [13.83, 1.95, -3.63], [10.38, 4.41, -3.63], [8.71, 2.25, -5.09], [6.02, 5.06, -0.71], [12.99, 1.53, -2.18], [11.19, 3.92, -2.17], [7.82, 2.67, -0.72], [8.99, 5.44, -0.72], [10.05, 1.14, -2.17], [7.61, 4.39, -0.73], [11.4, 2.21, -2.19], [10.0, 0.21, -0.73], [9.01, 6.39, -2.17], [5.2, 4.59, -2.17], [13.83, 1.98, -0.73], [10.38, 4.42, -0.73], [8.64, 2.17, -2.17], [6.02, 5.05, 2.19], [12.99, 1.54, 0.73], [11.19, 3.92, 0.72], [7.82, 2.67, 2.18], [8.99, 5.45, 2.18], [10.02, 1.15, 0.74], [7.61, 4.4, 2.19], [11.4, 2.21, 0.71], [10.01, 0.21, 2.17], [9.0, 6.39, 0.73], [5.2, 4.59, 0.73], [13.83, 1.99, 2.18], [10.39, 4.42, 2.18], [8.62, 2.18, 0.72], [13.61, 5.05, -6.53], [20.59, 1.52, -7.99], [18.8, 3.89, -8.0], [15.42, 2.63, -6.54], [16.55, 5.36, -6.55], [17.62, 1.12, -7.96], [15.18, 4.36, -6.53], [19.01, 2.19, -8.03], [17.66, 0.25, -6.54], [16.63, 6.38, -7.95], [12.79, 4.6, -7.98], [21.42, 1.98, -6.54], [17.98, 4.37, -6.54], [16.22, 2.17, -8.0], [13.6, 5.07, -3.63], [20.59, 1.52, -5.08], [18.79, 3.86, -5.08], [15.41, 2.65, -3.63], [16.56, 5.37, -3.63], [17.6, 1.11, -5.12], [15.18, 4.37, -3.62], [19.0, 2.17, -5.03], [17.55, 0.18, -3.62], [16.65, 6.3, -5.09], [12.77, 4.62, -5.07], [21.43, 1.98, -3.62], [17.98, 4.38, -3.62], [16.21, 2.17, -5.07], [13.62, 5.08, -0.73], [20.6, 1.53, -2.17], [18.79, 3.89, -2.16], [15.41, 2.68, -0.73], [16.6, 5.43, -0.73], [17.61, 1.15, -2.19], [15.21, 4.4, -0.74], [19.0, 2.18, -2.16], [17.55, 0.19, -0.74], [16.64, 6.37, -2.21], [12.77, 4.64, -2.18], [21.43, 1.98, -0.72], [17.99, 4.4, -0.72], [16.22, 2.17, -2.18], [13.61, 5.07, 2.18], [20.59, 1.53, 0.74], [18.81, 3.92, 0.75], [15.41, 2.68, 2.18], [16.59, 5.42, 2.17], [17.61, 1.16, 0.73], [15.2, 4.39, 2.17], [19.0, 2.19, 0.72], [17.58, 0.2, 2.18], [16.62, 6.38, 0.72], [12.78, 4.63, 0.72], [21.44, 1.95, 2.18], [17.95, 4.37, 2.18], [16.21, 2.17, 0.72], [21.22, 5.05, -6.54], [28.19, 1.54, -7.97], [26.43, 3.92, -7.98], [23.01, 2.67, -6.54], [24.2, 5.42, -6.54], [25.21, 1.15, -7.98], [22.81, 4.38, -6.54], [26.59, 2.18, -7.97], [25.17, 0.19, -6.53], [24.21, 6.37, -8.0], [20.37, 4.63, -7.99], [29.04, 1.9, -6.51], [25.59, 4.4, -6.52], [23.81, 2.16, -7.99], [21.19, 5.05, -3.64], [29.69, 0.42, -2.22], [26.43, 3.91, -5.08], [23.01, 2.68, -3.63], [24.12, 5.46, -3.64], [25.2, 1.13, -5.08], [22.78, 4.39, -3.63], [26.57, 2.16, -5.04], [25.2, 0.2, -3.62], [24.17, 6.39, -5.1], [20.38, 4.57, -5.09], [29.12, 1.92, -3.51], [25.53, 4.48, -3.65], [23.81, 2.16, -5.08], [21.2, 5.07, -0.72], [28.17, 2.54, -2.18], [26.23, 4.02, -2.19], [23.01, 2.68, -0.72], [24.13, 5.48, -0.7], [25.23, 1.16, -2.19], [22.8, 4.4, -0.73], [26.52, 2.32, -2.19], [25.23, 0.22, -0.74], [24.17, 6.4, -2.18], [20.36, 4.62, -2.18], [29.12, 1.95, -0.82], [25.58, 4.51, -0.69], [23.83, 2.18, -2.18], [21.21, 5.06, 2.23], [28.2, 1.5, 0.7], [26.4, 3.93, 0.74], [23.02, 2.67, 2.19], [24.18, 5.44, 2.19], [25.24, 1.17, 0.72], [22.82, 4.39, 2.16], [26.63, 2.21, 0.67], [25.23, 0.21, 2.16], [24.19, 6.4, 0.74], [20.38, 4.62, 0.72], [29.04, 1.96, 2.14], [25.6, 4.42, 2.18], [23.84, 2.18, 0.72]]}}, "run_times": ["r²SCAN relaxation of the crystal's own cell in VASP (14 atoms): 129 s on 16 vCPUs (Intel Xeon).", "r²SCAN relaxation in VASP (182 atoms): 429 s on 32 vCPUs (AMD EPYC).", "a leg of a r²SCAN trajectory in VASP, 24 runs (182 atoms): 480 to 3,791 s each on 32 vCPUs (AMD EPYC, Intel Xeon).", "r²SCAN relaxation after a trajectory, in VASP, 2 runs (182 atoms): 932 to 1,734 s each on 32 vCPUs (AMD EPYC).", "single points in VASP (r²SCAN, PBEsol, RPBE), 3 runs (182 atoms): 337 to 2,126 s each on 32 vCPUs (AMD EPYC, Intel Xeon).", "single point in VASP (r²SCAN), 7 runs (182 atoms): 313 to 1,780 s each on 32 vCPUs (AMD EPYC).", "single points in VASP (r²SCAN, HSE06), 3 runs (182 atoms): 1,026 to 2,145 s each on 32 vCPUs (AMD EPYC).", "r²SCAN single point in VASP, with Bader's charges by critic2 (182 atoms): 214 s on 32 vCPUs (AMD EPYC)."]}